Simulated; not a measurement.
{"formula": "VRuSb", "space_group": "F-43m", "property": "point defect", "of": {"defect": "Sb vacancy"}, "method": {"name": "HSE06 supercell at one k-point, with the atoms held where r²SCAN left them after a search in PBEsol, and corrected for its size", "program": "VASP 6.6.1, with our DFT code for the band gap and the permittivities, and pydefect 0.10.1 for the correction"}, "caution": "Some of these results are doubtful; see the notes after them.", "values": {"host_band_gap_eV": 1.16}, "structure": {"cell": {"a": 6.007}, "sites": [["V", "4a", 0, 0, 0], ["Ru", "4c", 0.25, 0.25, 0.25], ["Sb", "4b", 0.5, 0.5, 0.5]], "relaxed_in": "r²SCAN", "starting_structure": "a calculated one from the Materials Project"}, "ground_state": {"method": "r²SCAN", "program": "our DFT code", "energy_above_hull_meV_per_atom": 14, "magnetic_order": "none"}, "notes_on_the_results": {"notes": ["Charges from +3 to −1 were calculated, in a supercell of 48 atoms whose images lie 10.4 Å apart. There, at one mean-value k-point, away from Γ, VASP relaxed 13 defect structures with PBEsol, and then, with r²SCAN, the best at each charge that the defect held. A relaxation stops, often at its first step in the second functional, once it is predicted to gain under 4 meV more in the first or 8 meV in the second, and that gain is counted. One that runs out of steps may have up to 50 meV left. The size correction (after Kumagai and Oba) uses a static permittivity of 49.", "VASP then ran HSE06 on three of the defect's structures and on the perfect cell, with the atoms held. Those are the states that were stable in r²SCAN or might become so, and the hybrid hasn't tested any other charge. The valence-band top is the perfect cell's highest level, moved by r²SCAN's step from its k-point to the true top, and the gap of 1.2 eV is HSE06's by our DFT code. These values leave out spin–orbit coupling, which narrows the ground state's gap by 0.03 eV.", "The study in r²SCAN has these doubts. A separate search, for the crystal's doping limits, found this defect lower, with a formation energy at the valence-band top of 6.20 eV at a charge of −2 and 6.81 eV at −3. So which charges are stable isn't settled, nor is any level or energy that this undercuts. The hybrid ran only on its structures, so a level beside a charge of +1, 0, −2 and −3 isn't settled here either.", "A charge of −1 isn't counted, since its last carriers are probably the band's own, which only so small a cell holds near the defect.", "As the Fermi level rises through the gap, the defect's charge seems to go from +3 to +1, then −1. (+3/+1) isn't settled: at a charge of +2, not every starting structure settled in the search for a distortion that traps its electron. Whatever that state's energy, the charges +3 and +1 cross 0.08 eV above the valence-band top and 1.09 eV below the conduction-band bottom. The charge of +1 may not be stable at all, since the state at a charge of +2 may lie lower. (+1/−1) isn't settled: at a charge of 0, its electron might trap itself in so polar a crystal, and no distortion that would trap it was calculated. Whatever that state's energy, the charges +1 and −1 cross 0.78 eV above the valence-band top and 0.38 eV below the conduction-band bottom, so the donor level is at least that deep. The charge of −1 may not be stable at all, since the state at a charge of 0 may lie lower.", "Counting from the valence-band top, the study from r²SCAN's energies, in the same gap, has (+3/+1) unsettled at 0.22 eV; (+1/0) not settled.", "At a charge of +1, its 4 nearest Ru (at first 2.60 Å away) move about 0.35 Å inwards, and its 6 nearest V (at first 3.00 Å away) move by under 0.05 Å on average. At a charge of −1, its 4 nearest Ru (at first 2.60 Å away) move about 0.25 Å inwards, and its 6 nearest V (at first 3.00 Å away) move by under 0.05 Å on average. At a charge of +3, its 4 nearest Ru (at first 2.60 Å away) move by 0.2 to 0.8 Å inwards, and its 6 nearest V (at first 3.00 Å away) move by under 0.05 Å on average.", "At a charge of −1, HSE06 leaves a force of 0.7 eV/Å, net of any in the perfect cell, on an atom, so that state might gain up to some tenths of an eV by relaxing.", "Not every starting structure settled in the search for a distortion that traps an electron at a charge of +3, so a lower state at a charge of +2 may have been missed.", "The remaining notes are on the crystal's structure and ground state.", "In r²SCAN, a gap as narrow as this crystal's is often half the real one, or less."], "on_the_method": {"known_error": "This sort of defect wasn't checked systematically, but donors' levels deeper than 0.1 eV were 0.3 eV from measured ones on average, and anion vacancies' 0.5 eV."}}, "run_times": {"this_property": ["Our DFT code, r²SCAN single point (3 atoms, 6×6×6 k-mesh): 3 s on 4 vCPUs (AMD EPYC).", "Our DFT code, HSE06 single point with band energies (3 atoms, 7×7×7 k-mesh, bands at 7 k-points): 32 s on 16 vCPUs (AMD EPYC).", "Our DFT code, r²SCAN single point with band energies (3 atoms, 7×7×7 k-mesh, bands at 4 k-points): 3 s on 4 vCPUs (AMD EPYC).", "Our DFT code, r²SCAN DFPT Γ-point phonons, permittivity and Born charges with their ground state (3 atoms, 432 k-points, further k-points of its own for the field's response): 19 s on 4 vCPUs (AMD EPYC).", "pydefect, finite-size charge corrections, 17 runs: 1 to 2 s each on 4 vCPUs, summing to 20 s.", "Its runs, timed or not, include those on the perfect crystal, and the semilocal search for the defect's structures."]}}